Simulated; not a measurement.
{"material": "amorphous Si₀.₈Zr₀.₂O₂ on Ga₂AsSb", "family": "amorphous insulators on silicon, germanium and other cubic channels", "design": {"channel": "Ga2AsSb", "host": "Si", "guest": "Zr", "share": 0.2, "nitrogen": 0}, "what": "band alignment of amorphous Si₀.₈Zr₀.₂O₂ and Ga₂AsSb(001), as the mean of 10 stacks", "method": "A stack is periodic, with two abrupt interfaces on Ga₂AsSb(001), and has no native oxide, interlayer, hydrogen or fixed charge. Both of the channel's faces end in Ga. The insulator has just enough extra anions to take the electrons of the faces' cut bonds. The channel is an unstrained, ordered cell of eight atoms, and not a random alloy. The insulator was melted and quenched between the faces by the learned potential PET-MAD, with every mass set to 25 u, under restraints that keep the channel whole, its back bonds free of anions, the anions apart and the film unpolarised. Then r²SCAN relaxed it for up to about eight steps at one k-point, with the channel's inner planes held, and lined up the two sides by the potentials at their atoms. The insulator's edges are medians over 6 cells of the glass alone, which PET-MAD quenched and r²SCAN relaxed. They are from PBE0 with 1/ε∞ of exact exchange, in one snapshot of PET-MAD's zero-point and 300 K vibrations. The channel's edges are HSE06's at r²SCAN's lattice, with the valence edge raised as spin–orbit coupling raises r²SCAN's. The code is our DFT code, but for the channel's lattice and spin–orbit shift and the glass's ε∞, which are VASP's. The optical permittivity is from r²SCAN in VASP.", "check_against_measurements": {"summary": "This method failed its check, against internal photoemission from one group on 12 channels and photoemission from seven groups on silicon. Between channels, a change in the insulator's conduction edge over the channel's valence edge was 0.68 eV off (root mean square), where 0.5 was allowed and predicting no change gives 0.70. A change of insulator was 0.69 eV off for electrons, against 0.64, and 0.87 for holes, against 0.92. Without silica, both were about twice as far off as predicting no change. Against internal photoemission, the conduction edges of insulators other than silica lay 0.5 eV too low on silicon, on average, and 0.5 eV too high on germanium. Barriers for holes were 0.7 eV too high on average, and Al₂O₃'s and HfO₂'s on silicon 0.9 to 2.3 eV too high. Nine of the alloy channels weren't compared, SiGe among them. The channel's gap, which the barrier for electrons subtracts, is unchecked, as are the density, the permittivity and the bonds.", "properties": {}}, "caveats": ["The potential feels no long-range field, and it sets where the ions near the interface end up, and so the interface's dipole. Melting eight pairs again in r²SCAN moved their mean barriers by up to 0.7 eV, and the standard errors leave that out.", "A stack has a gap if r²SCAN gives it over 0.3 eV at its one k-point. The others are averaged in, and the mean is unsound if they are the majority.", "By our own rule, a cell is partly crystallised if its cations' strongest Bragg peak is over half a perfect crystal's. Glassy ones have 0.15 to 0.4 of it, and some lie between.", "The hybrid's gaps of these glasses can miss those of real films by about 2 eV either way. Silica's is 9.9 eV against a measured 8.9 (Afanas'ev and Stesmans, 2000)."], "percent_of_stacks_with_a_gap": 100.0, "channel_gap_ev": 0.405, "values": {"electron_barrier_ev": 3.943, "hole_barrier_ev": 4.633, "insulator_gap_ev": 8.981, "density_g_cm3": 2.627, "optical_permittivity": 2.398}, "standard_errors_of_sampling": {"electron_barrier_ev": 0.184, "hole_barrier_ev": 0.184, "insulator_gap_ev": 0.105, "density_g_cm3": 0.036, "optical_permittivity": 0.027}, "standard_deviation_between_stacks_ev": 0.455, "with_the_glass_edges_from": {"r2scan": {"electron_barrier_ev": 2.704, "hole_barrier_ev": 2.471}, "hse06": {"electron_barrier_ev": 2.956, "hole_barrier_ev": 3.299}, "dielectric_dependent_pbe0_at_rest": {"electron_barrier_ev": 3.901, "hole_barrier_ev": 4.769}}, "partly_crystallised_but_counted_with_the_rest": {"stacks": "0 of 10", "cells_of_the_glass": "0 of 6"}, "definitions": "The barrier for holes is the channel's valence edge less the insulator's, and that for electrons is the insulator's conduction edge less the channel's. By our own rule, the glass's valence edge passes over one filled level for every 20 anions, which in oxides usually puts it 0.2 to 0.7 eV under the highest, and with nitrogen can put it further. Its conduction edge passes over up to as many empty levels that are spread over fewer than ten atoms.", "run_times": ["r²SCAN and HSE06 on the channel's crystal in our DFT code (8 atoms): 91 s on 16 vCPUs (AMD EPYC).", "melt, quench and vibrations of the glass with PET-MAD, 6 runs (105 atoms): 2,096 to 2,919 s each on 4 vCPUs (AMD EPYC).", "r²SCAN relaxation of the glass in our DFT code, 6 runs (105 atoms): 147 to 298 s each on 16 vCPUs (AMD EPYC, Intel Xeon).", "levels of the glass in our DFT code, once with HSE06 and twice with dielectric-dependent PBE0, 6 runs (105 atoms): 172 to 448 s each on 16 vCPUs (AMD EPYC, Intel Xeon).", "melt and quench of the insulator on the channel with PET-MAD, 10 runs (250 atoms): 968 to 1,474 s each on 16 vCPUs (AMD EPYC).", "r²SCAN relaxation of the stack in our DFT code, 10 runs (250 atoms): 238 to 659 s each on 16 vCPUs (AMD EPYC, Intel Xeon)."]}